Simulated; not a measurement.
{"formula": "Nb3MoSeS7", "space_group": "R3m", "property": "a calculation that gave no result", "of": {"calculation": "magnetocrystalline anisotropy", "settings": {"functional": "r2SCAN", "self-consistent": false}}, "method": {"name": "magnetocrystalline anisotropy, for the crystal as relaxed in r²SCAN+rVV10", "program": "dft"}, "notes": ["The remaining notes are on the crystal's structure and ground state.", "r²SCAN+rVV10 can give a metal moments that are too large, or that the real one lacks, and can choose the wrong order."], "caution": "The crystal's structure or ground state is in some doubt; see the notes after the results.", "structure": {"cell": {"a": 3.319, "c": 73.738}, "sites": [["Nb", "3a", 0, 0, 0], ["Nb", "3a", 0, 0, 0.2501], ["Nb", "3a", 0, 0, 0.5003], ["Mo", "3a", 0, 0, 0.7484], ["Se", "3a", 0, 0, 0.1044], ["S", "3a", 0, 0, 0.0616], ["S", "3a", 0, 0, 0.3121], ["S", "3a", 0, 0, 0.3546], ["S", "3a", 0, 0, 0.5622], ["S", "3a", 0, 0, 0.6047], ["S", "3a", 0, 0, 0.8124], ["S", "3a", 0, 0, 0.8548]], "relaxed_in": "r²SCAN+rVV10", "starting_structure": "a calculated one, made by putting other elements into a structure from the Materials Project or the Crystallography Open Database and relaxing it with the learned potential PET-OMat"}, "ground_state": {"method": "r²SCAN+rVV10", "program": "dft", "energy_above_hull_meV_per_atom": 15, "magnetic_order": "ferromagnetic", "kind_of_order_is_decided_in_this_method": false}, "notes_on_the_results": {"notes": ["The anisotropy is not settled, since the spins' response to spin–orbit coupling could not be solved.", "The remaining notes are on the crystal's structure and ground state.", "The crystal's relaxation moved far from the starting structure.", "The magnetic order is undecided, since the lowest states are too close to rank with confidence."]}, "run_times": {"this_calculation": ["r²SCAN single point with force-theorem magnetic anisotropy, stopped by an error (12 atoms, 196 k-points, spin-polarised): 68 s on 16 vCPUs (AMD EPYC)."]}}